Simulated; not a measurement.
{"material": "AlN with Mg on 16.7% of the cation sites and Si on 16.7% of the cation sites, as a (0001) film at +1% biaxial strain", "series": ["AlN with 8 Mg on cation sites and 8 X on cation sites, in a cell of 48 formula units, as a film at +1% strain: the element X changes", "AlN with n Mg on cation sites and n Si on cation sites, in a cell of 48 formula units, as a film at +1% strain: the number n changes", "AlN with 8 Mg on cation sites and 8 Si on cation sites, in a cell of 48 formula units, as a film: the strain changes", "AlN with 8 X on cation sites and 8 Si on cation sites, in a cell of 48 formula units, as a film at +1% strain: the element X changes"], "method": "Plane-wave PAW DFT in our DFT code, with static nuclei, in a neutral periodic cell of 48 formula units, Al32Mg8Si8N48. Structures were searched with the learned potential PET-MAD, which also proposed the steps, and relaxed on r²SCAN+rVV10's forces at the k-point (¼, ¼, ¼). Values in r²SCAN, PBEsol and LDA are each relaxed again in that functional, on its own lattice, and HSE06's are single points on the r²SCAN+rVV10 structures. Energies, gaps and charges are taken on four k-points that include Γ, after a search for lower electronic states, which also tries spin in the main method, and in the others if the gap is narrow. A gap is between the last filled and the first empty level there, a defect's included. The smooth cutoff is centred at 570 eV, or 510 eV in HSE06. The film is a bulk cell with no surfaces, whose plane is held at this strain from the same composition's stress-free wurtzite phase (positive is tensile). Its height is free. The cations are in one fixed quasi-random arrangement. Coordinations are Hoppe's effective ones, with their weighted bond lengths. The layered structure is the wurtzite's own cell, relaxed with each column's mean buckling held at zero, so it needn't be a minimum. Two cells' levels are lined up by the mean electrostatic potential at their N atoms. There is no vibrational, surface or interface energy.", "known_errors": ["The checks against measurements give mean differences, for r²SCAN+rVV10 unless another method is named. Our marks were set beforehand. A value's is in brackets, and changes between compositions or stresses have to be within 50% of their size, with 80% going the right way.", "The lattice constant a, against AlScN and GaScN films: 0.8% off on 13 values (mark 1%); the changes are 31% off; 9 of 9 go the right way. This met our marks.", "The ratio c/a, against AlScN, AlBN, GaScN and ZnMgO films: 0.9% off on 20 values (mark 1.5%); the changes are 33% off; 12 of 12 go the right way. This met our marks.", "The HSE06 gap, against AlScN, AlBN, AlYN and ZnMgO films: 12% off on 13 values (mark 10%); the changes are 39% off; 7 of 8 go the right way. This missed our marks.", "The dopant's share past which rock salt is lower than wurtzite, against where it first appears in films: 33% off on 4 values (mark 25%). This missed our marks. It's 49% against 35 to 40% in AlScN, 37% against 58% in ZnMgO, and 19% against 30% in AlCrN.", "Other dopants weren't checked, nor the effects of vacancies or strain.", "VASP's r²SCAN+rVV10 differs by 1% on 7 energies (of 339 meV per formula unit on average).", "In undoped crystals, on 33 energies (of 350 meV per formula unit on average), the differences from the RPA are 3% for r²SCAN+rVV10, 5% for r²SCAN, 9% for PBEsol, 6% for LDA and 4% for HSE06.", "A doped cell's stress-free phases are searched twice, the second time harder. So a lower form may remain.", "Another quasi-random arrangement of the dopants changed 36 energies between phases by 5% on average, and 27 meV per formula unit at most."], "energy_over_the_wurtzite_phase_meV_per_formula_unit": {"layered hexagonal (held flat)": {"r²SCAN+rVV10": 364.9, "r²SCAN": 371.8, "PBEsol": 327.7, "LDA": 329.9, "HSE06": 364.2, "methods_agree_on_the_sign": "yes"}}, "lowest_of_these": {"r²SCAN+rVV10": "wurtzite", "r²SCAN": "wurtzite", "PBEsol": "wurtzite", "LDA": "wurtzite", "HSE06": "wurtzite"}, "changes": {"from": "AlN with Mg on 16.7% of the cation sites and Si on 16.7% of the cation sites, as a (0001) film at 0% biaxial strain", "the layered hexagonal (held flat) phase's energy over the wurtzite phase's, in meV per formula unit": {"r²SCAN+rVV10": -68.8, "r²SCAN": -67.1, "PBEsol": -67.7, "LDA": -71.1, "HSE06": -68.2, "methods_agree_on_the_sign": "yes"}, "the wurtzite phase's gap, in eV": {"r²SCAN+rVV10": -0.07, "r²SCAN": -0.07, "PBEsol": -0.06, "LDA": -0.06, "HSE06": -0.08, "methods_agree_on_the_sign": "yes"}, "the wurtzite phase's last filled and first empty levels, in eV": {"HSE06": [-0.01, -0.09]}}, "phases": {"wurtzite": {"search": "PET-MAD relaxed 17 starts, of which 17 kept this phase, and r²SCAN+rVV10 refined 1.", "r²SCAN+rVV10": {"a_A": 3.147, "c_A": 4.952, "c_over_a": 1.573, "mean_u": 0.3848, "least_and_most_buckling_of_a_column_A": [0.4, 0.69], "volume_per_cation_site_A3": 21.24, "by_element": {"Al": {"coordination": 3.9, "bond_A": 1.893, "bader_charge_e": 2.5}, "Mg": {"coordination": 3.9, "bond_A": 2.041, "bader_charge_e": 1.7}, "Si": {"coordination": 3.9, "bond_A": 1.775, "bader_charge_e": 3.14}, "N": {"coordination": 3.7, "bond_A": 1.878, "bader_charge_e": -2.47}}, "mean_stress_in_the_plane_GPa": 4.2}, "r²SCAN": {"a_A": 3.151, "c_A": 4.96}, "PBEsol": {"a_A": 3.157, "c_A": 4.961}, "LDA": {"a_A": 3.131, "c_A": 4.92}, "gap_eV": {"r²SCAN+rVV10": 3.42, "r²SCAN": 3.42, "PBEsol": 2.77, "LDA": 3.01, "HSE06": 4.22}}, "layered hexagonal (held flat)": {"r²SCAN+rVV10": {"a_A": 3.147, "c_A": 4.373, "c_over_a": 1.389, "mean_u": 0.5, "least_and_most_buckling_of_a_column_A": [0.0, 0.0], "volume_per_cation_site_A3": 18.76, "by_element": {"Al": {"coordination": 3.7, "bond_A": 1.85, "bader_charge_e": 2.52}, "Mg": {"coordination": 4.3, "bond_A": 1.986, "bader_charge_e": 1.7}, "Si": {"coordination": 3.5, "bond_A": 1.737, "bader_charge_e": 3.17}, "N": {"coordination": 3.6, "bond_A": 1.836, "bader_charge_e": -2.5}}, "mean_stress_in_the_plane_GPa": -24.2}, "r²SCAN": {"a_A": 3.151, "c_A": 4.388}, "PBEsol": {"a_A": 3.157, "c_A": 4.368}, "LDA": {"a_A": 3.131, "c_A": 4.319}, "gap_eV": {"r²SCAN+rVV10": 3.55, "r²SCAN": 3.54, "PBEsol": 2.89, "LDA": 3.02, "HSE06": 4.28}, "last_filled_and_first_empty_levels'_shifts_from_the_wurtzite_phase_eV": {"HSE06": [0.71, 0.77]}}}, "r²SCAN+rVV10_structure_of_the_wurtzite_phase": {"cell_A": [[9.442, 0.0, 0.0], [0.0, 10.903, 0.0], [0.0, 0.0, 9.904]], "fractional_positions": {"Al": "0.9977 0.9949 0.9998; 0.1696 0.2480 0.0023; 0.0032 0.1641 0.2498; 0.0002 0.9978 0.5013; 0.1689 0.2509 0.5031; 0.0012 0.1663 0.7496; 0.1637 0.4162 0.7454; 0.9935 0.6668 0.2488; 0.1683 0.9170 0.2489; 0.0039 0.5006 0.5033; 0.9990 0.6660 0.7482; 0.1645 0.9126 0.7496; 0.3309 0.1635 0.2487; 0.4976 0.4195 0.2500; 0.4979 0.2495 0.5023; 0.3321 0.5024 0.0034; 0.4996 0.7457 0.9963; 0.5036 0.9217 0.2522; 0.5061 0.7544 0.5010; 0.5023 0.9125 0.7538; 0.8365 0.2526 0.9973; 0.6660 0.1684 0.2503; 0.6661 0.0021 0.5018; 0.8349 0.2468 0.5014; 0.6641 0.1706 0.7488; 0.8357 0.4174 0.7467; 0.6674 0.4988 0.9990; 0.8284 0.9195 0.2540; 0.6658 0.5005 0.5021; 0.8332 0.7540 0.5035; 0.6683 0.6658 0.7502; 0.8344 0.9207 0.7521", "Mg": "0.1664 0.4135 0.2468; 0.3358 0.9974 0.9897; 0.3349 0.9984 0.5020; 0.3369 0.1655 0.7480; 0.5020 0.4165 0.7479; 0.3347 0.6720 0.7447; 0.6656 0.0041 0.9951; 0.8271 0.7527 0.9938", "Si": "0.0011 0.4995 0.0003; 0.1700 0.7431 0.0001; 0.1570 0.7502 0.5001; 0.4989 0.2568 0.0039; 0.3353 0.6630 0.2508; 0.3267 0.4960 0.5055; 0.8340 0.4179 0.2503; 0.6690 0.6657 0.2559", "N": "0.9985 0.9956 0.1937; 0.1646 0.2393 0.1889; 0.0011 0.1657 0.4406; 0.1720 0.4239 0.4503; 0.0028 0.0013 0.6904; 0.1548 0.2558 0.6913; 0.0023 0.1658 0.9439; 0.1573 0.4221 0.9503; 0.9794 0.5022 0.1815; 0.1752 0.7395 0.1867; 0.0057 0.6669 0.4400; 0.1540 0.8966 0.4369; 0.9985 0.5019 0.6917; 0.1522 0.7507 0.6735; 0.0192 0.6537 0.9475; 0.1527 0.8915 0.9449; 0.3338 0.9953 0.2037; 0.5021 0.2555 0.1878; 0.3328 0.1794 0.4369; 0.4888 0.4289 0.4422; 0.3312 0.9842 0.7081; 0.5114 0.2476 0.6823; 0.3455 0.1864 0.9559; 0.4983 0.4147 0.9623; 0.3420 0.5144 0.1943; 0.5017 0.7353 0.2024; 0.3203 0.6633 0.4356; 0.5134 0.9102 0.4380; 0.3223 0.4982 0.6772; 0.5150 0.7502 0.6833; 0.3234 0.6674 0.9536; 0.5047 0.9002 0.9405; 0.6684 0.0049 0.2021; 0.8336 0.2646 0.1931; 0.6683 0.1723 0.4388; 0.8374 0.4189 0.4288; 0.6688 0.0034 0.6938; 0.8356 0.2519 0.6927; 0.6588 0.1926 0.9447; 0.8460 0.4245 0.9435; 0.6765 0.5039 0.2008; 0.8202 0.7455 0.2065; 0.6687 0.6635 0.4327; 0.8341 0.9171 0.4456; 0.6821 0.5050 0.6858; 0.8356 0.7501 0.6946; 0.6541 0.6545 0.9396; 0.8421 0.9235 0.9354"}}, "run_times": ["one phase's search with PET-MAD, and its r²SCAN+rVV10 relaxations in our DFT code, 2 runs (96 atoms): 197 to 294 s each on 4 vCPUs (AMD EPYC).", "one phase's r²SCAN+rVV10 relaxations in our DFT code as a clamped film, with starts and steps from PET-MAD (96 atoms): 140 s on 8 vCPUs (AMD EPYC).", "one route's r²SCAN+rVV10 relaxations and elastic bands in our DFT code, with starts and steps from PET-MAD (96 atoms): 536 s on 8 vCPUs (AMD EPYC 9755).", "r²SCAN+rVV10 single points in our DFT code, with a search for lower electronic states and Bader charges (96 atoms): 303 s on 8 vCPUs (AMD EPYC 9755).", "the phases, bands and saddle relaxed again in r²SCAN, in our DFT code, with steps from PET-MAD (96 atoms): 329 s on 8 vCPUs (AMD EPYC 9755).", "r²SCAN single points in our DFT code, with a search for lower electronic states (96 atoms): 63 s on 8 vCPUs (AMD EPYC 9755).", "the phases, bands and saddle relaxed again in PBEsol, in our DFT code, with steps from PET-MAD (96 atoms): 341 s on 8 vCPUs (AMD EPYC 9755).", "PBEsol single points in our DFT code, with a search for lower electronic states (96 atoms): 63 s on 8 vCPUs (AMD EPYC 9755).", "the phases, bands and saddle relaxed again in LDA, in our DFT code, with steps from PET-MAD (96 atoms): 460 s on 8 vCPUs (AMD EPYC 9755).", "LDA single points in our DFT code, with a search for lower electronic states (96 atoms): 60 s on 8 vCPUs (AMD EPYC 9755).", "HSE06 single points in our DFT code, with a search for lower electronic states (96 atoms): 24 s on one H100."]}